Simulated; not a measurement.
{"material": "amorphous SiO₂/largely crystalline HfO₂ with an oxide layer of 75% Lu and 25% Ge", "family": "dipole layers between amorphous silica and largely crystalline hafnia", "design": {"dopant": "Ge", "codopant": "Lu", "share": 75}, "added_cations_1e14_per_cm2": {"Ge": 1.81, "Lu": 5.44}, "method": "Learned potentials made this structure. NEP89 quenched the two films, and PET-MAD relaxed them, and then, with every mass set to 25 u, melted the middle of the stack at 5000 K, held it at 3200 K for 4.5 ps, cooled it to 1400 K in 9 ps and then to 100 K, and relaxed it. r²SCAN at 500 eV (PAW, Γ point, dipole correction) then relaxed it for up to 12 steps, towards 0.12 eV/Å. Atoms tagged 0 stayed where the potentials put them, and those tagged 2 moved as one body. The undoped stacks' and crystalline oxides' values were calculated beforehand in the DFT code, with the same PAW files. A threshold shift is the vacuum step of a blank, which is the same stack with a layer of HfO₂, less this stack's.", "check_against_measurements": "This method missed its check: for six elements, differences between mean shifts were 0.32 V off, where 0.25 was allowed and predicting no change gives 0.44. That supports a large change's direction, and not its size. The other quantities are unchecked. No measured shift was compared for Ge. No measured shift was compared for Lu.", "limits": "There is no silicon channel, gate metal or fixed charge, and the layer was put at the interface by hand. The potentials have no explicit long-range electrostatics. PET-MAD's energies favour large dipoles more than r²SCAN's do, so it probably exaggerates differences between layers. The slab's free faces can set its gap. The melt's height is fixed by an assumed volume for each oxide, which the added thickness mostly repeats.", "note": "This is one small glass. Its step scatters from glass to glass by 0.6 to 1.2 V, depending on the layer, so only the mean of many is a prediction. A state's shares are as the DFT code divides it among the atoms, and another division would give other shares.", "zero_of_the_shifts": "The blank only adds HfO₂ to HfO₂, which should shift nothing, yet its vacuum step lies 0.26 ± 0.05 V from that of the stack with no layer, for an unknown cause. So the zero of these shifts is unsure by about that much, and those from the blank were mostly more negative than the measured ones. This layer's mean shift is negative from the blank and positive from the stack with no layer, so the calculation doesn't show which way it moves a threshold.", "threshold_shift_of_all_cells_V": {"mean": -0.256, "standard_error": 0.082, "cells": 127, "mean_from_the_stack_with_no_layer": 0.015}, "r2SCAN": {"vacuum_step_hafnia_less_silica_eV": -0.964, "slab_gap_eV": 4.156, "highest_filled_state_shares": {"O": 0.94, "Si": 0.0, "Hf": 0.05, "Lu": 0.01, "Ge": 0.0}, "lowest_empty_state_shares": {"O": 0.43, "Si": 0.0, "Hf": 0.55, "Lu": 0.01, "Ge": 0.01}, "threshold_shift_V": -0.585, "largest_force_left_eV_per_angstrom": 0.104, "dopants": {"Ge": {"effective_coordination_number": 3.99, "oxygen_bond_angstrom": 1.755, "share_of_its_oxygens_on_Si": 0.25, "share_of_its_oxygens_on_Hf": 0.5}, "Lu": {"effective_coordination_number": 5.4, "oxygen_bond_angstrom": 2.225, "share_of_its_oxygens_on_Si": 0.43, "share_of_its_oxygens_on_Hf": 0.57}}, "Si_O_Si_bridges": 43, "oxygens_on_one_Si": 10, "O_O_bonds": 0}, "structure_from_the_learned_potentials": {"cell_angstrom": [10.5, 10.5, 29.0], "elements": "O O Si O O O O O O O Si O O O Si Si O O Si Si O O Si Si O O Si O Si Si O Si Si Si Si Si O Si Si O Si O Si O O O O O Si O O O O O O Si O O O O O O O Si O O Si O O O O O Hf O O Hf O O O O O Hf Hf Hf O Hf O O O O Hf O O O Hf O O Hf Hf O O O O O O O Hf O O O Hf Hf Hf O O O O O O O O Hf O O O Hf Hf Hf O Hf O Hf O O Hf O O O O Hf Hf Hf O O Lu O O O O Lu O Ge Lu O Lu O O O O O Lu O Lu O Ge", "tags": "010111010010110100001001011111000111000000000101000011110111110111111000211212212211112222212211112211211212211121122121221121121222211211221221111111111111111111111", "positions_angstrom": [[8.918, 8.432, 8.481], [3.438, 10.396, 12.465], [9.775, 1.052, 7.247], [7.876, 10.127, 10.216], [9.729, 8.373, 10.965], [5.611, 0.57, 11.15], [4.837, 8.443, 8.079], [8.701, 4.256, 11.943], [6.283, 1.078, 8.695], [0.777, 1.049, 6.66], [6.573, 7.705, 12.049], [5.702, 6.305, 5.65], [0.872, 10.359, 10.83], [4.882, 6.492, 10.058], [7.134, 6.383, 6.523], [0.15, 9.352, 11.861], [3.78, 4.45, 5.396], [2.109, 9.531, 5.535], [1.842, 8.138, 6.376], [5.511, 2.351, 8.049], [3.273, 1.721, 18.117], [2.535, 3.349, 7.349], [4.111, 5.93, 6.046], [8.026, 3.755, 10.548], [6.579, 3.515, 7.826], [1.126, 8.338, 12.66], [0.521, 1.274, 10.077], [4.24, 4.482, 11.636], [1.299, 6.771, 13.051], [8.478, 8.653, 9.998], [4.159, 5.885, 7.67], [8.142, 3.76, 7.548], [2.794, 3.078, 8.918], [3.732, 0.437, 13.966], [2.649, 4.646, 11.479], [3.026, 3.445, 14.158], [8.94, 2.442, 6.948], [2.239, 0.499, 6.233], [9.228, 8.556, 6.89], [8.087, 7.658, 6.121], [5.133, 6.892, 8.513], [8.111, 5.044, 6.523], [3.501, 2.99, 6.085], [4.367, 2.756, 9.118], [4.866, 2.257, 6.575], [10.485, 2.28, 11.183], [2.849, 6.98, 5.727], [6.556, 4.44, 10.414], [3.508, 9.333, 8.408], [3.264, 0.193, 7.514], [6.653, 6.576, 8.065], [2.259, 8.384, 7.945], [7.339, 7.668, 10.617], [2.126, 6.124, 11.804], [3.766, 2.054, 13.888], [4.48, 9.929, 11.338], [0.204, 7.961, 6.433], [2.306, 4.246, 9.957], [7.68, 2.168, 10.686], [6.164, 6.134, 12.326], [5.257, 8.629, 11.943], [2.069, 3.712, 12.763], [8.663, 4.085, 9.059], [6.882, 0.878, 10.19], [3.645, 9.653, 9.982], [1.94, 3.34, 15.38], [5.455, 5.35, 11.072], [1.898, 1.804, 9.383], [2.483, 0.04, 14.933], [9.102, 10.183, 6.638], [2.8, 1.732, 5.302], [9.939, 0.973, 8.867], [10.276, 8.212, 23.271], [4.908, 0.056, 20.027], [0.067, 9.012, 15.619], [6.776, 2.964, 23.273], [3.122, 4.482, 18.362], [1.529, 4.257, 23.645], [3.276, 1.489, 21.884], [1.957, 8.116, 19.616], [10.274, 9.463, 21.687], [3.276, 2.963, 23.271], [5.402, 1.969, 17.732], [3.12, 9.765, 19.283], [8.976, 2.973, 19.499], [8.327, 4.295, 16.526], [8.526, 1.818, 23.698], [3.276, 6.74, 21.886], [6.777, 6.739, 21.885], [8.524, 9.507, 23.645], [8.526, 5.627, 22.173], [9.974, 6.806, 18.714], [10.277, 6.741, 21.882], [1.525, 1.816, 23.696], [10.213, 1.318, 19.334], [4.823, 3.096, 16.217], [2.425, 9.96, 17.405], [10.251, 4.632, 19.43], [3.276, 8.213, 23.273], [5.026, 1.817, 23.697], [0.215, 1.4, 17.442], [0.024, 5.805, 13.385], [10.275, 1.49, 21.885], [1.09, 2.892, 19.668], [5.461, 5.646, 19.784], [5.027, 7.067, 23.697], [2.864, 6.432, 18.643], [6.775, 9.462, 21.689], [10.275, 4.214, 21.691], [4.273, 8.019, 18.654], [6.011, 6.951, 18.158], [0.031, 8.265, 19.866], [6.777, 8.212, 23.272], [0.278, 1.424, 14.707], [6.768, 4.896, 15.165], [5.022, 4.258, 23.646], [8.522, 4.259, 23.647], [1.518, 5.586, 20.067], [6.776, 1.49, 21.886], [7.377, 5.471, 17.921], [8.528, 7.066, 23.698], [5.026, 0.376, 22.173], [9.234, 3.895, 14.741], [1.474, 0.266, 20.07], [3.276, 4.213, 21.688], [3.078, 3.144, 19.67], [6.979, 4.155, 19.519], [1.525, 0.377, 22.17], [9.173, 6.255, 15.792], [5.026, 5.627, 22.173], [5.025, 9.507, 23.646], [8.524, 0.378, 22.172], [6.776, 4.212, 21.69], [4.668, 6.042, 16.82], [6.814, 9.979, 19.5], [1.524, 9.507, 23.644], [9.936, 9.52, 18.559], [8.502, 5.377, 20.188], [3.276, 9.461, 21.688], [10.276, 2.963, 23.273], [1.847, 1.348, 16.488], [1.525, 5.627, 22.173], [1.525, 7.067, 23.698], [5.258, 2.865, 19.533], [6.731, 9.24, 14.995], [6.898, 7.896, 16.533], [2.049, 6.795, 14.484], [6.291, 0.204, 17.72], [5.034, 10.306, 14.611], [2.084, 8.526, 15.803], [8.453, 0.43, 20.095], [5.094, 4.751, 15.713], [10.356, 3.038, 13.101], [10.176, 4.36, 17.407], [0.686, 5.368, 15.72], [7.462, 7.958, 13.372], [9.764, 10.138, 12.964], [3.996, 4.723, 14.324], [8.323, 10.421, 15.401], [1.759, 6.771, 17.078], [9.012, 8.006, 17.147], [7.382, 8.187, 19.059], [8.323, 5.679, 13.715], [7.139, 3.015, 17.639], [9.901, 10.411, 14.717]]}, "structure_after_r2SCAN": {"cell_angstrom": [10.5, 10.5, 29.0], "elements": "O O Si O O O O O O O Si O O O Si Si O O Si Si O O Si Si O O Si O Si Si O Si Si Si Si Si O Si Si O Si O Si O O O O O Si O O O O O O Si O O O O O O O Si O O Si O O O O O Hf O O Hf O O O O O Hf Hf Hf O Hf O O O O Hf O O O Hf O O Hf Hf O O O O O O O Hf O O O Hf Hf Hf O O O O O O O O Hf O O O Hf Hf Hf O Hf O Hf O O Hf O O O O Hf Hf Hf O O Lu O O O O Lu O Ge Lu O Lu O O O O O Lu O Lu O Ge", "tags": "010111010010110100001001011111000111000000000101000011110111110111111000211212212211112222212211112211211212211121122121221121121222211211221221111111111111111111111", "positions_angstrom": [[8.918, 8.432, 8.481], [3.376, 10.677, 12.346], [9.775, 1.052, 7.247], [7.976, 10.244, 10.185], [9.648, 8.367, 10.966], [5.665, 0.542, 11.155], [4.837, 8.443, 8.079], [8.687, 4.419, 11.873], [6.283, 1.078, 8.695], [0.777, 1.049, 6.66], [6.446, 7.829, 11.968], [5.702, 6.305, 5.65], [0.808, 10.409, 10.774], [4.844, 6.543, 10.053], [7.134, 6.383, 6.523], [0.077, 9.414, 11.789], [3.78, 4.45, 5.396], [2.109, 9.531, 5.535], [1.842, 8.138, 6.376], [5.511, 2.351, 8.049], [3.105, 2.185, 17.941], [2.535, 3.349, 7.349], [4.111, 5.93, 6.046], [8.003, 3.823, 10.534], [6.579, 3.515, 7.826], [1.158, 8.489, 12.536], [0.486, 1.346, 10.081], [4.236, 4.512, 11.562], [1.376, 6.94, 12.943], [8.437, 8.723, 9.972], [4.159, 5.885, 7.67], [8.142, 3.76, 7.548], [2.794, 3.078, 8.918], [3.617, 0.741, 13.847], [2.655, 4.77, 11.378], [3.011, 3.712, 14.046], [8.94, 2.442, 6.948], [2.239, 0.499, 6.233], [9.228, 8.556, 6.89], [8.087, 7.658, 6.121], [5.133, 6.892, 8.513], [8.111, 5.044, 6.523], [3.501, 2.99, 6.085], [4.367, 2.756, 9.118], [4.866, 2.257, 6.575], [10.446, 2.375, 11.165], [2.849, 6.98, 5.727], [6.547, 4.522, 10.358], [3.508, 9.333, 8.408], [3.264, 0.193, 7.514], [6.653, 6.576, 8.065], [2.259, 8.384, 7.945], [7.164, 7.865, 10.512], [2.198, 6.277, 11.691], [3.815, 2.346, 13.776], [4.421, 10.025, 11.325], [0.204, 7.961, 6.433], [2.308, 4.319, 9.874], [7.622, 2.249, 10.722], [6.149, 6.238, 12.263], [5.078, 8.688, 12.008], [2.041, 3.879, 12.649], [8.663, 4.085, 9.059], [6.905, 0.927, 10.189], [3.627, 9.694, 9.966], [1.867, 3.615, 15.213], [5.448, 5.403, 11.044], [1.888, 1.838, 9.406], [2.302, 0.446, 14.736], [9.102, 10.183, 6.638], [2.8, 1.732, 5.302], [9.939, 0.973, 8.867], [10.11, 8.738, 23.054], [4.765, 0.574, 19.81], [0.147, 9.276, 15.453], [6.61, 3.49, 23.056], [2.931, 4.961, 18.122], [1.363, 4.784, 23.428], [3.11, 2.015, 21.666], [1.81, 8.607, 19.448], [10.109, 9.99, 21.47], [3.11, 3.489, 23.054], [5.244, 2.418, 17.589], [2.981, 10.244, 19.104], [8.793, 3.508, 19.302], [8.226, 4.69, 16.391], [8.36, 2.345, 23.48], [3.11, 7.266, 21.668], [6.611, 7.265, 21.668], [8.359, 10.034, 23.428], [8.361, 6.153, 21.955], [9.849, 7.307, 18.526], [10.111, 7.268, 21.664], [1.359, 2.343, 23.478], [10.049, 1.842, 19.132], [4.694, 3.537, 16.063], [2.307, 10.388, 17.219], [10.091, 5.171, 19.258], [3.11, 8.739, 23.055], [4.86, 2.343, 23.48], [0.067, 1.91, 17.254], [0.092, 5.982, 13.281], [10.11, 2.016, 21.668], [0.917, 3.395, 19.495], [5.223, 6.16, 19.573], [4.861, 7.593, 23.48], [2.768, 6.909, 18.544], [6.609, 9.989, 21.472], [10.109, 4.74, 21.474], [4.14, 8.525, 18.421], [5.878, 7.418, 17.947], [-0.128, 8.806, 19.639], [6.612, 8.738, 23.055], [0.073, 1.685, 14.535], [6.7, 5.254, 14.991], [4.856, 4.784, 23.429], [8.357, 4.785, 23.43], [1.383, 6.066, 19.879], [6.61, 2.016, 21.668], [7.208, 5.903, 17.725], [8.363, 7.593, 23.48], [4.86, 0.903, 21.955], [9.145, 4.204, 14.651], [1.306, 0.761, 19.85], [3.11, 4.739, 21.47], [2.903, 3.656, 19.459], [6.827, 4.622, 19.324], [1.359, 0.903, 21.953], [9.116, 6.641, 15.59], [4.86, 6.153, 21.956], [4.86, 10.033, 23.428], [8.359, 0.904, 21.955], [6.61, 4.738, 21.472], [4.582, 6.511, 16.554], [6.675, 10.446, 19.286], [1.358, 10.034, 23.426], [9.778, 10.018, 18.311], [8.319, 5.906, 19.978], [3.11, 9.988, 21.471], [10.11, 3.489, 23.056], [1.714, 1.718, 16.349], [1.359, 6.154, 21.956], [1.359, 7.593, 23.48], [5.076, 3.382, 19.347], [6.624, 9.506, 14.731], [6.785, 8.266, 16.311], [2.095, 7.059, 14.381], [6.164, 0.673, 17.519], [4.807, 10.467, 14.565], [2.192, 8.866, 15.648], [8.295, 0.931, 19.878], [5.016, 5.171, 15.521], [10.327, 3.312, 13.047], [10.073, 4.815, 17.27], [0.645, 5.761, 15.636], [7.408, 8.146, 13.216], [9.655, 10.188, 12.865], [3.916, 5.042, 14.134], [8.339, 10.437, 15.364], [1.692, 7.216, 16.957], [8.919, 8.474, 16.874], [7.23, 8.66, 18.84], [8.329, 5.963, 13.58], [6.987, 3.442, 17.476], [9.871, 10.6, 14.565]]}, "run_times": ["melt and quench of 2 cells with the learned potential PET-MAD, 64 runs (165 atoms): 2,014 to 6,081 s each on 4 vCPUs (AMD EPYC, Intel Xeon).", "r²SCAN relaxation, 128 runs (165 atoms): 111 to 1,196 s each on 16 vCPUs (AMD EPYC, Intel Xeon).", "HSE06 single point, 4 runs (165 atoms): 721 to 975 s each on 16 vCPUs (AMD EPYC, Intel Xeon)."]}